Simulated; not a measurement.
{"formula": "Ga2AsP", "space_group": "P-4m2", "property": "refractive index and optical absorption", "method": {"name": "r²SCAN by independent particles, moved to HSE06's gap, without excitons, local fields, phonons or spin–orbit coupling", "program": "dft", "known_error": "In our tests on 54 crystals with direct gaps over 1.2 eV, it missed the refractive index measured below the gap by 3% on average, while Abbe numbers were about a quarter too high, and absorption near the edge was often only half the measured."}, "notes": ["The onsets share the error of HSE06's gap. In our tests on 150 semiconductors to which it gave 1 to 4 eV, HSE06 missed the measured gap by 0.3 eV on average, and was up to about 1 eV too narrow in ionic ones.", "The remaining notes are on the crystal's structure and ground state.", "The gap in r²SCAN is typically 20 to 30% too narrow, by our tests."], "caution": "Some of these results are doubtful; see the notes after them.", "structure": {"cell": {"a": 3.929, "c": 5.559}, "sites": [["Ga", "2g", 0, 0.5, 0.2585], ["As", "1a", 0, 0, 0], ["P", "1c", 0.5, 0.5, 0.5]], "relaxed_in": "r²SCAN", "starting_structure": "an ordered model of a disordered alloy, made by putting other elements into a structure from the Materials Project or the Crystallography Open Database and relaxing it with the learned potential PET-OMat"}, "values": {"refractive_index_at_long_wavelengths": 3.11, "electronic_permittivity": 9.67, "refractive_index_at_589_nm": 3.54, "refractive_index_at_589_nm_by_polarisation": {"across c": 3.54, "along c": 3.55}, "birefringence_at_long_wavelengths": 0.003, "birefringence_at_589_nm": 0.014, "abbe_number": null, "onset_of_direct_absorption_at_1_per_μm_eV": 2.03, "onset_above_band_gap_eV": 0.14, "onset_of_direct_absorption_at_10_per_μm_eV": 2.97, "direct_absorption_at_589_nm_per_μm": 1.6, "efficiency_of_an_ideal_solar_cell_0.5_μm_thick_by_direct_absorption_percent": 19.7}, "ground_state": {"method": "r²SCAN", "program": "dft", "energy_above_hull_meV_per_atom": 8, "magnetic_order": "none"}, "notes_on_the_results": {"notes": ["Every transition is moved up by 0.39 eV, which makes the least direct gap 1.96 eV, as in HSE06. The band gap in HSE06 is 1.89 eV, and without phonons nothing is absorbed between the two.", "The transition across r²SCAN's least direct gap, at Γ, is allowed: its Kane energy 2|p|²/m is 8.60 eV, as a mean over polarisations (13 across c and 0.00 along c). That is summed over the 2 transitions within about 0.03 eV of the lowest. Another strong transition lies only 0.04 eV higher, and isn't counted.", "The polarisations' onsets lie close together: their spread, from where one reaches 1 per μm to where all do, is 0.03 eV.", "Up to 9 eV, the mean ε₂, smoothed, has a peak of 30 at 5.1 eV.", "Light of 589 nm lies above the direct gap, so the index there is the real part of a complex one, which we haven't tested and which can change fast with the wavelength. The mean index rises by 0.3285 from 656 to 486 nm, for an Abbe number of 7.7, which doesn't count, since the crystal absorbs at or near those wavelengths.", "Sunlight (AM1.5G) offers 17.2 mA/cm² above the band gap of 1.89 eV, of which a film 500 nm thick on a mirror, with no reflection at its front, absorbs 13.5 by direct transitions. With only the radiative loss of a perfect absorber with that gap, a film's efficiency would be 19.7%.", "Spin–orbit coupling, which is left out, narrows the band gap by 0.08 eV, and may move the onsets by as much."]}, "run_times": {"this_property": ["HSE06 single point with band energies (4 atoms, 108 k-points, bands at 1 k-point): 8 s on 16 vCPUs (AMD EPYC).", "r²SCAN single point with independent-particle optics, 2 runs (4 atoms, 245 k-points): 5 s (1 k-point for the optics, 8 empty bands) and 21 s (17 empty bands) on 4 vCPUs (AMD EPYC).", "Together these used 3.9 vCPU-minutes."]}}